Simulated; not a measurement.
{"formula": "LaOF", "space_group": "R-3m", "property": "point defect", "of": {"defect": "Mg on La's site"}, "method": {"name": "HSE06 supercell at one k-point, with the atoms held where r²SCAN left them after a search in PBEsol, and corrected for its size", "program": "VASP 6.6.1, with our DFT code for the band gap and the permittivities, and pydefect 0.10.1 for the correction", "known_error": "Only two deep acceptors' levels were checked, which were 0.06 and 0.13 eV deeper than measured; it binds localised holes less deeply than our study in r²SCAN, by up to 2 eV in the widest gaps."}, "notes": ["Charges from +1 to −1 were calculated, in a supercell of 66 atoms whose images lie 10.7 Å apart. There, at one mean-value k-point, away from Γ, VASP relaxed eight defect structures with PBEsol, and then, with r²SCAN, the best at each charge that the defect held. A relaxation stops, often at its first step in the second functional, once it is predicted to gain under 4 meV more in the first or 8 meV in the second, and that gain is counted. One that runs out of steps may have up to 50 meV left. The size correction (after Kumagai and Oba) uses a static permittivity of 12.7 to 14.7 by axis.", "Only the nearest neighbours are listed, so longer bonds may be left out.", "The remaining notes are on the crystal's structure and ground state.", "The gap in r²SCAN is typically 20 to 30% too narrow, by our tests."], "caution": "Some of these results are doubtful; see the notes after them.", "values": {"host_band_gap_eV": 5.85, "stable_charges": [0, -1], "further_charges_may_be_stable": true, "transition_levels": [{"charges": "0/-1", "above_valence_band_eV": 0.76, "below_conduction_band_eV": 5.09}]}, "structure": {"cell": {"a": 4.049, "c": 20.224}, "sites": [["La", "6c", 0, 0, 0.2419], ["O", "6c", 0, 0, 0.1228], ["F", "6c", 0, 0, 0.3706]], "relaxed_in": "r²SCAN", "starting_structure": "a calculated one from the Materials Project"}, "ground_state": {"method": "r²SCAN", "program": "our DFT code", "energy_above_hull_meV_per_atom": 0, "magnetic_order": "none"}, "notes_on_the_results": {"notes": ["VASP then ran HSE06 on two of the defect's structures and on the perfect cell, with the atoms held. Those are the states that were stable in r²SCAN or might become so, and the hybrid hasn't tested any other charge. The valence-band top is the perfect cell's highest level, moved by r²SCAN's step from its k-point to the true top, and the gap of 5.9 eV is HSE06's by our DFT code.", "As the Fermi level rises through the gap, the defect's charge goes from 0 to −1. (0/−1) lies 0.76 eV above the valence-band top and 5.09 eV below the conduction-band bottom. No positive state was found to be stable in the gap (but no starting structure put a second hole into the first one's distortion).", "Counting from the valence-band top, the study from r²SCAN's energies, in the same gap, has (0/−1) at 1.25 eV. That study's energy at a charge of 0 isn't plain r²SCAN's, whose self-interaction tends to spread a carrier. The trapped hole's energy is taken from its orbital, as calculated in the same structure without that carrier.", "At a charge of −1, it has 4 O at 2.03 to 2.12 Å, where La had 4 O at 2.42 Å and 4 F at 2.59 Å (of which 4 F are now 3.08 to 3.35 Å away), and lies 0.6 Å off the site. At a charge of 0, with one unpaired electron and 75% of the atoms' spin on one O, it has 4 O at 2.05 to 2.08 Å and 1 F at 2.67 Å, where La had 4 O at 2.42 Å and 4 F at 2.59 Å (of which 3 F are now 3.13 Å away), and lies 0.5 Å off the site.", "With self-interaction taken out, the study in r²SCAN traps a hole 1.25 eV from the valence-band top, at a charge of 0. Methods can differ by half an eV or more on such a carrier, even on one structure.", "Much of the conduction-band bottom lies on La, whose 4f levels r²SCAN misplaces, so the defect's levels are less sure than usual.", "HSE06 often makes so wide a gap too narrow, by a few tenths of an eV or, in the widest, by over 2 eV, so levels may lie further from one edge or both than is given, and one just inside the true gap may be missed."]}, "run_times": {"this_property": ["Our DFT code, r²SCAN single point (6 atoms, 108 k-points): 5 s on 4 vCPUs (AMD EPYC).", "Our DFT code, HSE06 single point with band energies (6 atoms, 64 k-points, bands at 1 k-point): 16 s on 16 vCPUs (AMD EPYC).", "Our DFT code, r²SCAN single point with band energies (6 atoms, 196 k-points, bands at 4 k-points): 5 s on 4 vCPUs (AMD EPYC).", "Our DFT code, r²SCAN DFPT Γ-point phonons, permittivity and Born charges with their ground state (6 atoms, 108 k-points, further k-points of its own for the field's response): 23 s on 4 vCPUs (AMD EPYC).", "pydefect, finite-size charge corrections, 14 runs: 2 to 3 s each on 4 vCPUs, summing to 32 s.", "Its runs, timed or not, include those on the perfect crystal, and the semilocal search for the defect's structures."]}}